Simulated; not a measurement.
{"formula": "Sc5RhAg4", "space_group": "P4/mmm", "property": "Bader charges", "method": {"name": "r²SCAN, with Bader's analysis of the density", "program": "our DFT code", "known_error": "In our tests on over 100 crystals, our DFT code's and VASP's mean charges of an element differed by 0.01 e in the median, and by about 0.3 e at most, in perchlorates, where our DFT code's match a calculation with all the electrons."}, "notes": ["Sites are numbered by element in the order of the structure's list, and are given only where an element's atoms differ by 0.05 e or more.", "A Bader charge is not an oxidation state: in a salt it's usually smaller, and in an alloy it also counts how the atoms share the space.", "Our own script averages the atoms' charges, and gives any maximum of the density on a bond between two like atoms of a non-metal or metalloid to those atoms.", "Electrons between the atoms, as in an electride, count as an atom's unless the density has a maximum there."], "structure": {"cell": {"a": 3.338, "c": 17.234}, "sites": [["Sc", "1a", 0, 0, 0], ["Sc", "2g", 0, 0, 0.2046], ["Sc", "2g", 0, 0, 0.4104], ["Rh", "1d", 0.5, 0.5, 0.5], ["Ag", "2h", 0.5, 0.5, 0.1011], ["Ag", "2h", 0.5, 0.5, 0.307]], "relaxed_in": "r²SCAN", "starting_structure": "a calculated one from the Alexandria database"}, "values": {"mean_charges_e": {"Sc": 1.55, "Rh": -1.83, "Ag": -1.49}, "charges_of_unlike_sites_e": {"Ag1": -1.54, "Ag2": -1.44}, "mean_basin_volumes_Å3": {"Sc": 11.7, "Rh": 25.8, "Ag": 27.0}}, "ground_state": {"method": "r²SCAN", "program": "our DFT code", "energy_above_hull_meV_per_atom": 11, "magnetic_order": "none"}, "run_times": {"this_property": ["Our DFT code, r²SCAN single point with Bader charges (10 atoms, 484 k-points): 27 s on 4 vCPUs (AMD EPYC)."]}}